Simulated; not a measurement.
{"formula": "SrYPt2", "space_group": "P4/mmm", "property": "orbital make-up of the electronic states", "method": {"name": "r²SCAN, with Löwdin's projections of the states", "program": "our DFT code", "known_error": "In our tests on 61 crystals, our DFT code and VASP agreed within 0.05 eV on a centre and 1 point on a share nine times in ten, but another choice of orbitals often changes a share by 10 to 60% of itself, and typically moves a centre by 0.1 eV, or by 0.3 for an early metal's d and 0.7 for a metal's p."}, "notes": ["Our DFT code projects the states on free atoms' orbitals, made orthogonal by Löwdin's method, and our own script averages over energy, so counts and shares are approximate.", "A shell's centre is the mean energy of the middle 80% of its filled states, over all its element's atoms, and its marks are the means around their 10% and 90% points. Its count includes its share of the bonds, so a formally empty shell has one too.", "Energies are from the Fermi level, and states are counted down to −12 eV, or −17 for Y 4d. A shell may have gaps between its marks, so its centre is a mean and needn't be a level. Weight in a distant band can pull a mark far out, and the centre too.", "Densities of states are of both spins, and are converged to about 5%, except beside narrow peaks and in dips. Those at the Fermi level are averaged over about 0.1 eV, so beside a steep edge they take in its tail.", "The rest of the states lies in shells that aren't named, such as most elements' outer s, or in no orbital, as between the atoms. Most metals' empty p shells aren't projected on, so their neighbours' counts and shares take in part of that weight.", "The empty d shell of Sr is projected on for the shares, and not for the counts.", "The d shells of Sr and Y are wide enough to take in part of the neighbours' states, so their weight in the filled states and at the Fermi level can be too high.", "These states are calculated without spin–orbit coupling, which would split Pt 5d."], "structure": {"cell": {"a": 3.546, "c": 7.288}, "sites": [["Sr", "1a", 0, 0, 0], ["Y", "1b", 0, 0, 0.5], ["Pt", "2h", 0.5, 0.5, 0.2875]], "relaxed_in": "r²SCAN", "starting_structure": "a calculated one from the Alexandria database"}, "values": {"filled_shells": {"Y 4d": {"electrons_per_atom": 2.1, "centre_eV": -3.2, "lower_mark_eV": -4.7, "upper_mark_eV": -0.5}, "Pt 5d": {"electrons_per_atom": 9.2, "centre_eV": -3.08, "lower_mark_eV": -4.1, "upper_mark_eV": -2.0}}, "states_at_the_fermi_level_per_eV_per_atom": 0.45, "mean_states_per_eV_per_atom_in_ranges_from_the_fermi_level": {"−1.5 to 0 eV": 0.32, "−0.3 to 0 eV": 0.41, "0 to 0.3 eV": 0.52, "0 to 1.5 eV": 0.55}, "shares_at_the_fermi_level_percent": {"Y 4d": 33, "Sr 4d": 24, "Pt 5d": 15, "the rest": 27}, "states_at_the_fermi_level_per_eV_per_atom_of_its_element": {"Sr 4d": 0.44, "Y 4d": 0.6, "Pt 5d": 0.13}}, "ground_state": {"method": "r²SCAN", "program": "our DFT code", "energy_above_hull_meV_per_atom": 41, "magnetic_order": "none"}, "notes_on_the_results": {"notes": ["Within 1.5 eV of the Fermi level the density of states, per eV and atom and averaged over about 0.1 eV, is highest (0.73) at −1.45 eV. Within 1.5 eV of the Fermi level it is lowest (0.13) at −0.80 eV.", "The remaining notes are on the crystal's structure and ground state.", "Another structure of this formula, one built by analogy with a form of LuYPt₂, in space group Pmn2_1, lies 34 meV per atom below the crystal."]}, "run_times": {"this_property": ["Our DFT code, r²SCAN single point with density of states, 2 runs (4 atoms, 500 k-points, 3,249-point k-mesh for the density of states): 19 to 21 s each on 4 vCPUs (AMD EPYC).", "Of these, the runs added for the analysis of the shells (methods run: r²SCAN) used 84 vCPU-seconds.", "Of these, the runs added for the analysis of the Fermi level (methods run: r²SCAN) used 76 vCPU-seconds.", "A calculation may also rest on runs that weren't added for it."]}}